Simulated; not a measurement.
{"formula": "V3Cr2Pd", "space_group": "P4/mmm", "property": "magnetic ground state among collinear orders", "method": {"name": "r²SCAN", "program": "dft", "known_error": "On metals of V to Ni other than oxides and halides in our tests, it told rightly whether a magnet has a net moment or is an antiferromagnet in 82 of 96, made strong magnets' net moments 14% too large on average, and gave moments to 13 of 22 that have no magnetic order. Its competing phases and elements may have used any of our builds. Put on one zero, their energies agreed within 0.13 meV per atom in nine of ten, but about one magnetic run in fifty ended in another state."}, "notes": ["The moments are spins alone, and a site's is that within a sphere whose radius is about 0.4 of its atom's shortest bond.", "A label such as V1 counts that element's sites, in the structure's order.", "The polarisation is averaged over about 0.1 eV.", "Moments that are too large can reverse the polarisation's sign, as they do in iron.", "r²SCAN puts the magnetic metals Cr, Fe and Co too low in energy beside many of their compounds, so one that has been made can seem unstable, most of all where that element is among its competing phases.", "In our tests r²SCAN made most magnetic metals' net moments too large, a few by over half. A weak moment can be several times too large, and even a large one may not be real."], "caution": "Some of these results are doubtful; see the notes after them.", "values": {"magnetic_order": "ferrimagnetic", "kind_of_order_is_decided_in_this_method": true, "net_moment_μB_per_formula_unit": 1.05, "magnetisation_T": 0.15, "site_moments_μB": {"V1": 1.22, "V2": 1.36, "Cr": -1.68, "Pd": 0.11}, "spin_polarisation_at_fermi_level_percent": 79, "list_of_orders": [{"order": "the ground state's order (spins opposed in all of the Cr–V2 pairs at 2.52 Å and all of the Cr–V1 pairs at 2.57 Å)", "energy_meV_per_magnetic_atom": -70}, {"order": "spins opposed in all of the Cr–V2 pairs at 2.52 Å (1.2 μB on only 2/3 of the V and 1.0 μB on Cr)", "energy_meV_per_magnetic_atom": -17.1}, {"order": "spins opposed in none of the Cr–V2 pairs at 2.52 Å and all of the Cr–V1 pairs at 2.57 Å (0.2 μB on V and 0.2 μB on Cr)", "energy_meV_per_magnetic_atom": 0}]}, "structure": {"cell": {"a": 2.977, "c": 9.059}, "sites": [["V", "1a", 0, 0, 0], ["V", "2g", 0, 0, 0.3153], ["Cr", "2h", 0.5, 0.5, 0.1629], ["Pd", "1d", 0.5, 0.5, 0.5]], "relaxed_in": "r²SCAN", "starting_structure": "a calculated one from the Alexandria database"}, "ground_state": {"method": "r²SCAN", "program": "dft", "energy_above_hull_meV_per_atom": 54}, "notes_on_the_results": {"notes": ["By their coarse meshes of k-points, the list's energies can be several meV off.", "Spins are opposed in all of the Cr–V2 pairs at 2.52 Å and in all of the Cr–V1 pairs at 2.57 Å.", "This is the lowest state found from 44 collinear starts. The list's distances and energies, per V or Cr atom, are from rougher runs with fewer k-points, on one structure close to the final one. With the two compared states relaxed and with the full k-points, this state lies 40 meV per V or Cr atom below the state without moments."]}}